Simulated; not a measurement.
{"formula": "CdFe2AsO4", "space_group": "C2/c", "property": "band gap", "method": {"name": "HSE06, without phonons or spin–orbit coupling", "program": "dft", "known_error": "In our tests on 44 magnetic insulators of 3d metals, HSE06 missed the measured gap, mostly an edge of absorption, by 0.7 eV on average, and was usually too wide."}, "notes": ["HSE06 can hold up moments and open a false gap in a compound that is really a metal, as many with one d electron or a mixed valence are.", "Coordinates of k are in the reciprocal axes of the conventional cell.", "The remaining notes are on the crystal's structure and ground state.", "r²SCAN+U can choose the wrong magnetic order, or give one to a crystal that really has none."], "structure": {"cell": {"a": 8.469, "b": 8.846, "c": 6.251, "beta": 124.76}, "sites": [["Cd", "4c", 0.25, 0.25, 0], ["Fe", "4a", 0, 0, 0], ["Fe", "4d", 0.25, 0.25, 0.5], ["As", "4b", 0, 0.5, 0], ["O", "8f", 0.0269, 0.2574, 0.5239], ["O", "8f", 0.2056, 0.012, 0.3767]], "relaxed_in": "r²SCAN+U (U = 2.5 eV on Fe)", "starting_structure": "a calculated one from the Alexandria database"}, "values": {"band_gap_eV": 0.72, "gap_type": "direct", "valence_top_at": "zone-boundary point k = (1, 0, −0.5)", "conduction_bottom_at": "zone-boundary point k = (1, 0, −0.5)", "least_direct_gap_eV": 0.72, "sizes_of_the_largest_moments_within_atomic_spheres_μB": {"Fe": 3.36, "As": 0.1}}, "ground_state": {"method": "r²SCAN+U", "program": "dft", "energy_above_hull_meV_per_atom": 351, "band_gap_eV": 0.18, "magnetic_order": "antiferromagnetic"}, "run_times": {"this_property": ["HSE06 single point with band energies, 3 runs (16 atoms, 36 k-points, spin-polarised): from 91 s (bands at 3 k-points) to 2.6 min (bands at 5 k-points) on 16 vCPUs (Intel Xeon), summing to 5.8 min.", "PBEsol+U single point, 2 runs (16 atoms, 18 k-points, spin-polarised): 8 to 9 s each on 4 vCPUs (Intel Xeon).", "PBEsol+U search for the lowest filling of the orbitals (16 atoms, 18 k-points, spin-polarised, light settings): 38 s on 4 vCPUs (Intel Xeon).", "Together these used 96 vCPU-minutes."]}}